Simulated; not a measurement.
{"material": "amorphous B₀.₈Hf₀.₂O₁.₃₇N₀.₁₅ on GaN", "family": "amorphous insulators on GaN and silicon carbide", "design": {"channel": "GaN", "host": "B", "guest": "Hf", "share": 0.2, "nitrogen": 0.1}, "what": "one periodic stack of amorphous B₀.₈Hf₀.₂O₁.₃₇N₀.₁₅ and GaN(0001), with two interfaces", "formula": "Ga120Hf10B40H18N128O77", "method": "Quenched from the melt with the learned potential PET-MAD, and partly relaxed in r²SCAN with the channel's inner planes held. The barriers use this stack's line-up, HSE06 edges for the channel, and dielectric-dependent PBE0 edges for the vibrating glass. The channel is two mirrored halves, whose backs are capped with hydrogen and face each other across a gap.", "check_against_measurements": {"summary": "Barriers for holes were compared with 18 photoemission values from three groups, mostly of simple oxides on GaN. A change of insulator within one group's values was 0.63 eV off, against 1.03 eV for predicting no change, but among the metal oxides alone it was hardly better than predicting no change. Barriers for electrons failed the same check (1.6 eV off, no better than no change), and oxynitrides, the interface's own dipole and the other properties are unchecked.", "properties": {"barrier for holes": {"bar": "missed, with an error in a change of 0.63 eV, where 0.5 was allowed and predicting no change gives 1.03", "least_change_taken_as_resolved": "0.65 eV"}}, "failed": {"barrier for electrons": "an error in a change of 1.63 eV, against a bar of 0.50 and 1.60 for predicting no change"}}, "known_limit": "Against 12 measured cases on GaN and SiC, ten of this method's conduction edges were within about 0.8 eV, as often high as low. MgO's was about 3 eV too low, and that of an oxide of Al and Ti 1.5 eV too high. So a change in the barrier for electrons between insulators was no better than predicting none.", "caveats": ["By our own rule, a cell is partly crystallised if its cations' strongest Bragg peak is over half a perfect crystal's. Glassy ones have 0.15 to 0.4 of it, and some lie between.", "The hybrid's gaps of these glasses can miss those of real films by about 2 eV either way. Silica's is 9.9 eV against a measured 8.9 (Afanas'ev and Stesmans, 2000), and MgO's barriers on GaN are 2.3 eV for holes and 0.1 for electrons, against a measured 1.2 and 2.8 (Supardan and colleagues, 2019)."], "quench_ps": 13.8, "partly_crystallised": false, "strongest_bragg_peak_of_the_cations": 0.161, "barriers_ev": {"electrons": 3.993, "holes": 0.847}, "r2scan_gap_at_one_k_point_ev": 1.091, "largest_force_left_ev_angstrom": 0.377, "structure_from_learned_potential": {"lattice_angstrom": [[9.567, 5.524, 0.0], [-9.567, 5.524, 0.0], [0.0, 0.0, 46.99]], "sites_fractional": [["Ga", 0.0028, 0.4993, 0.5958], ["Ga", 0.1666, 0.8309, 0.5997], ["Ga", 0.0024, 0.0037, 0.5978], ["Ga", 0.1665, 0.3335, 0.5943], ["Ga", 0.3354, 0.6671, 0.5954], ["Ga", 0.3264, 0.152, 0.5977], ["Ga", 0.4898, 0.4923, 0.5972], ["Ga", 0.6701, 0.835, 0.5977], ["Ga", 0.4979, 0.9923, 0.5966], ["Ga", 0.6653, 0.3343, 0.5974], ["Ga", 0.8333, 0.6646, 0.5965], ["Ga", 0.8316, 0.1632, 0.589], ["N", 0.166, 0.6676, 0.583], ["N", 0.3321, 0.992, 0.5827], ["N", 0.168, 0.1661, 0.5834], ["N", 0.3318, 0.5011, 0.5817], ["N", 0.5057, 0.8319, 0.5825], ["N", 0.494, 0.3252, 0.5845], ["N", 0.6628, 0.6617, 0.5854], ["N", 0.8357, 0.9987, 0.5816], ["N", 0.6637, 0.1648, 0.5846], ["N", 0.8346, 0.4983, 0.5834], ["N", 0.0022, 0.8356, 0.5852], ["N", 0.9974, 0.3307, 0.5818], ["Ga", 0.1671, 0.6682, 0.5418], ["Ga", 0.3324, 0.9984, 0.5418], ["Ga", 0.1671, 0.166, 0.5418], ["Ga", 0.3339, 0.5011, 0.5409], ["Ga", 0.5011, 0.8332, 0.5415], ["Ga", 0.4983, 0.3318, 0.5424], ["Ga", 0.6657, 0.666, 0.5425], ["Ga", 0.8337, 0.9978, 0.5405], ["Ga", 0.664, 0.1663, 0.5412], ["Ga", 0.8337, 0.4999, 0.5418], ["Ga", 0.0016, 0.8342, 0.5426], ["Ga", 0.0013, 0.3347, 0.5402], ["N", 0.0, 0.5, 0.5282], ["N", 0.1667, 0.8333, 0.5282], ["N", 0.0, 0.0, 0.5282], ["N", 0.1667, 0.3333, 0.5282], ["N", 0.3333, 0.6667, 0.5282], ["N", 0.3333, 0.1667, 0.5282], ["N", 0.5, 0.5, 0.5282], ["N", 0.6667, 0.8333, 0.5282], ["N", 0.5, 0.0, 0.5282], ["N", 0.6667, 0.3333, 0.5282], ["N", 0.8333, 0.6667, 0.5282], ["N", 0.8333, 0.1667, 0.5282], ["Ga", 0.0, 0.5, 0.4866], ["Ga", 0.1667, 0.8333, 0.4866], ["Ga", 0.0, 0.0, 0.4866], ["Ga", 0.1667, 0.3333, 0.4866], ["Ga", 0.3333, 0.6667, 0.4866], ["Ga", 0.3333, 0.1667, 0.4866], ["Ga", 0.5, 0.5, 0.4866], ["Ga", 0.6667, 0.8333, 0.4866], ["Ga", 0.5, 0.0, 0.4866], ["Ga", 0.6667, 0.3333, 0.4866], ["Ga", 0.8333, 0.6667, 0.4866], ["Ga", 0.8333, 0.1667, 0.4866], ["N", 0.1667, 0.6667, 0.4729], ["N", 0.3333, 1.0, 0.4729], ["N", 0.1667, 0.1667, 0.4729], ["N", 0.3333, 0.5, 0.4729], ["N", 0.5, 0.8333, 0.4729], ["N", 0.5, 0.3333, 0.4729], ["N", 0.6667, 0.6667, 0.4729], ["N", 0.8333, 1.0, 0.4729], ["N", 0.6667, 0.1667, 0.4729], ["N", 0.8333, 0.5, 0.4729], ["N", 0.0, 0.8333, 0.4729], ["N", 1.0, 0.3333, 0.4729], ["Ga", 0.1667, 0.6667, 0.4313], ["Ga", 0.3333, 1.0, 0.4313], ["Ga", 0.1667, 0.1667, 0.4313], ["Ga", 0.3333, 0.5, 0.4313], ["Ga", 0.5, 0.8333, 0.4313], ["Ga", 0.5, 0.3333, 0.4313], ["Ga", 0.6667, 0.6667, 0.4313], ["Ga", 0.8333, 1.0, 0.4313], ["Ga", 0.6667, 0.1667, 0.4313], ["Ga", 0.8333, 0.5, 0.4313], ["Ga", 0.0, 0.8333, 0.4313], ["Ga", 1.0, 0.3333, 0.4313], ["N", 0.0, 0.5, 0.4177], ["N", 0.1667, 0.8333, 0.4177], ["N", 0.0, 0.0, 0.4177], ["N", 0.1667, 0.3333, 0.4177], ["N", 0.3333, 0.6667, 0.4177], ["N", 0.3333, 0.1667, 0.4177], ["N", 0.5, 0.5, 0.4177], ["N", 0.6667, 0.8333, 0.4177], ["N", 0.5, 0.0, 0.4177], ["N", 0.6667, 0.3333, 0.4177], ["N", 0.8333, 0.6667, 0.4177], ["N", 0.8333, 0.1667, 0.4177], ["Ga", 0.0, 0.5, 0.376], ["Ga", 0.1667, 0.8333, 0.376], ["Ga", 0.0, 0.0, 0.376], ["Ga", 0.1667, 0.3333, 0.376], ["Ga", 0.3333, 0.6667, 0.376], ["Ga", 0.3333, 0.1667, 0.376], ["Ga", 0.5, 0.5, 0.376], ["Ga", 0.6667, 0.8333, 0.376], ["Ga", 0.5, 0.0, 0.376], ["Ga", 0.6667, 0.3333, 0.376], ["Ga", 0.8333, 0.6667, 0.376], ["Ga", 0.8333, 0.1667, 0.376], ["N", 0.1667, 0.6667, 0.3624], ["N", 0.3333, 1.0, 0.3624], ["N", 0.1667, 0.1667, 0.3624], ["N", 0.3333, 0.5, 0.3624], ["N", 0.5, 0.8333, 0.3624], ["N", 0.5, 0.3333, 0.3624], ["N", 0.6667, 0.6667, 0.3624], ["N", 0.8333, 1.0, 0.3624], ["N", 0.6667, 0.1667, 0.3624], ["N", 0.8333, 0.5, 0.3624], ["N", 0.0, 0.8333, 0.3624], ["N", 1.0, 0.3333, 0.3624], ["H", 0.3333, 1.0, 0.3407], ["H", 0.1667, 0.1667, 0.3407], ["H", 0.3333, 0.5, 0.3407], ["H", 0.5, 0.8333, 0.3407], ["H", 0.6667, 0.6667, 0.3407], ["H", 0.6667, 0.1667, 0.3407], ["H", 0.8333, 0.5, 0.3407], ["H", 0.0, 0.8333, 0.3407], ["H", 1.0, 0.3333, 0.3407], ["Ga", 0.9906, 0.4951, 0.0004], ["Ga", 0.1723, 0.836, 0.9982], ["Ga", 0.9944, 0.9934, 0.0023], ["Ga", 0.1628, 0.3323, 0.0035], ["Ga", 0.3297, 0.6632, 0.0008], ["Ga", 0.3263, 0.1687, 0.9988], ["Ga", 0.4962, 0.5025, 0.0031], ["Ga", 0.6624, 0.8323, 0.9999], ["Ga", 0.5022, 0.0021, 0.9983], ["Ga", 0.6657, 0.3351, 0.0013], ["Ga", 0.8265, 0.6635, 0.9993], ["Ga", 0.8328, 0.1669, 0.0015], ["N", 0.1612, 0.6638, 0.0122], ["N", 0.3368, 0.0062, 0.0122], ["N", 0.1587, 0.1609, 0.0147], ["N", 0.3285, 0.4968, 0.0157], ["N", 0.4947, 0.8319, 0.0136], ["N", 0.4955, 0.3328, 0.0128], ["N", 0.6645, 0.6688, 0.0144], ["N", 0.8322, 0.998, 0.0142], ["N", 0.667, 0.169, 0.0143], ["N", 0.831, 0.5031, 0.0147], ["N", 0.0009, 0.8304, 0.0124], ["N", 0.9968, 0.3331, 0.0147], ["Ga", 0.1658, 0.6664, 0.0547], ["Ga", 0.3347, 0.0011, 0.0544], ["Ga", 0.1661, 0.1656, 0.056], ["Ga", 0.333, 0.5002, 0.0565], ["Ga", 0.4995, 0.8336, 0.055], ["Ga", 0.4993, 0.3326, 0.0551], ["Ga", 0.6673, 0.6678, 0.0556], ["Ga", 0.8331, 0.9997, 0.0558], ["Ga", 0.6663, 0.1666, 0.0554], ["Ga", 0.8333, 0.5007, 0.0556], ["Ga", 0.0005, 0.8323, 0.0549], ["Ga", 0.9991, 0.3334, 0.056], ["N", 0.0, 0.5, 0.0689], ["N", 0.1667, 0.8333, 0.0689], ["N", 0.0, 0.0, 0.0689], ["N", 0.1667, 0.3333, 0.0689], ["N", 0.3333, 0.6667, 0.0689], ["N", 0.3333, 0.1667, 0.0689], ["N", 0.5, 0.5, 0.0689], ["N", 0.6667, 0.8333, 0.0689], ["N", 0.5, 0.0, 0.0689], ["N", 0.6667, 0.3333, 0.0689], ["N", 0.8333, 0.6667, 0.0689], ["N", 0.8333, 0.1667, 0.0689], ["Ga", 0.0, 0.5, 0.1105], ["Ga", 0.1667, 0.8333, 0.1105], ["Ga", 0.0, 0.0, 0.1105], ["Ga", 0.1667, 0.3333, 0.1105], ["Ga", 0.3333, 0.6667, 0.1105], ["Ga", 0.3333, 0.1667, 0.1105], ["Ga", 0.5, 0.5, 0.1105], ["Ga", 0.6667, 0.8333, 0.1105], ["Ga", 0.5, 0.0, 0.1105], ["Ga", 0.6667, 0.3333, 0.1105], ["Ga", 0.8333, 0.6667, 0.1105], ["Ga", 0.8333, 0.1667, 0.1105], ["N", 0.1667, 0.6667, 0.1242], ["N", 0.3333, 1.0, 0.1242], ["N", 0.1667, 0.1667, 0.1242], ["N", 0.3333, 0.5, 0.1242], ["N", 0.5, 0.8333, 0.1242], ["N", 0.5, 0.3333, 0.1242], ["N", 0.6667, 0.6667, 0.1242], ["N", 0.8333, 1.0, 0.1242], ["N", 0.6667, 0.1667, 0.1242], ["N", 0.8333, 0.5, 0.1242], ["N", 0.0, 0.8333, 0.1242], ["N", 1.0, 0.3333, 0.1242], ["Ga", 0.1667, 0.6667, 0.1658], ["Ga", 0.3333, 1.0, 0.1658], ["Ga", 0.1667, 0.1667, 0.1658], ["Ga", 0.3333, 0.5, 0.1658], ["Ga", 0.5, 0.8333, 0.1658], ["Ga", 0.5, 0.3333, 0.1658], ["Ga", 0.6667, 0.6667, 0.1658], ["Ga", 0.8333, 1.0, 0.1658], ["Ga", 0.6667, 0.1667, 0.1658], ["Ga", 0.8333, 0.5, 0.1658], ["Ga", 0.0, 0.8333, 0.1658], ["Ga", 1.0, 0.3333, 0.1658], ["N", 0.0, 0.5, 0.1794], ["N", 0.1667, 0.8333, 0.1794], ["N", 0.0, 0.0, 0.1794], ["N", 0.1667, 0.3333, 0.1794], ["N", 0.3333, 0.6667, 0.1794], ["N", 0.3333, 0.1667, 0.1794], ["N", 0.5, 0.5, 0.1794], ["N", 0.6667, 0.8333, 0.1794], ["N", 0.5, 0.0, 0.1794], ["N", 0.6667, 0.3333, 0.1794], ["N", 0.8333, 0.6667, 0.1794], ["N", 0.8333, 0.1667, 0.1794], ["Ga", 0.0, 0.5, 0.2211], ["Ga", 0.1667, 0.8333, 0.2211], ["Ga", 0.0, 0.0, 0.2211], ["Ga", 0.1667, 0.3333, 0.2211], ["Ga", 0.3333, 0.6667, 0.2211], ["Ga", 0.3333, 0.1667, 0.2211], ["Ga", 0.5, 0.5, 0.2211], ["Ga", 0.6667, 0.8333, 0.2211], ["Ga", 0.5, 0.0, 0.2211], ["Ga", 0.6667, 0.3333, 0.2211], ["Ga", 0.8333, 0.6667, 0.2211], ["Ga", 0.8333, 0.1667, 0.2211], ["N", 0.1667, 0.6667, 0.2347], ["N", 0.3333, 1.0, 0.2347], ["N", 0.1667, 0.1667, 0.2347], ["N", 0.3333, 0.5, 0.2347], ["N", 0.5, 0.8333, 0.2347], ["N", 0.5, 0.3333, 0.2347], ["N", 0.6667, 0.6667, 0.2347], ["N", 0.8333, 1.0, 0.2347], ["N", 0.6667, 0.1667, 0.2347], ["N", 0.8333, 0.5, 0.2347], ["N", 0.0, 0.8333, 0.2347], ["N", 1.0, 0.3333, 0.2347], ["H", 0.3333, 1.0, 0.2564], ["H", 0.1667, 0.1667, 0.2564], ["H", 0.3333, 0.5, 0.2564], ["H", 0.5, 0.8333, 0.2564], ["H", 0.6667, 0.6667, 0.2564], ["H", 0.6667, 0.1667, 0.2564], ["H", 0.8333, 0.5, 0.2564], ["H", 0.0, 0.8333, 0.2564], ["H", 1.0, 0.3333, 0.2564], ["O", 0.8488, 0.5669, 0.8108], ["O", 0.4168, 0.7534, 0.7979], ["O", 0.8009, 0.1234, 0.8094], ["O", 0.6811, 0.4607, 0.7377], ["O", 0.9785, 0.2385, 0.713], ["N", 0.1213, 0.8814, 0.7673], ["B", 0.2547, 0.9216, 0.845], ["O", 0.7799, 0.878, 0.8647], ["O", 0.8052, 0.3395, 0.9225], ["O", 0.8213, 0.1307, 0.9615], ["O", 0.6398, 0.4498, 0.9094], ["B", 0.8645, 0.4563, 0.8172], ["O", 0.5215, 0.3038, 0.674], ["O", 0.7208, 0.1852, 0.8713], ["O", 0.9925, 0.0863, 0.8177], ["O", 0.4533, 0.6248, 0.7492], ["O", 0.3144, 0.2747, 0.8366], ["O", 0.5007, 0.5581, 0.8643], ["O", 0.685, 0.3641, 0.9627], ["B", 0.8039, 0.8581, 0.8921], ["O", 0.6848, 0.3614, 0.6354], ["B", 0.308, 0.3818, 0.6468], ["O", 0.6187, 0.3611, 0.8528], ["O", 0.2807, 0.3089, 0.672], ["N", 0.206, 0.8201, 0.6446], ["O", 0.1349, 0.4418, 0.9128], ["O", 0.4333, 0.3441, 0.7276], ["O", 0.1918, 0.729, 0.7905], ["O", 0.2297, 0.8688, 0.961], ["Hf", 0.6456, 0.591, 0.9326], ["B", 0.8632, 0.618, 0.6587], ["O", 0.6574, 0.9297, 0.7618], ["B", 0.6601, 0.1973, 0.7215], ["O", 0.053, 0.3761, 0.7998], ["B", 0.1284, 0.7125, 0.6677], ["B", 0.1655, 0.5391, 0.6983], ["O", 0.6679, 0.7937, 0.8205], ["B", 0.7556, 0.2018, 0.7964], ["O", 0.5617, 0.5034, 0.7975], ["O", 0.9764, 0.9307, 0.9536], ["B", 0.1787, 0.2149, 0.9525], ["B", 0.3451, 0.8214, 0.639], ["O", 0.5464, 0.2176, 0.7249], ["O", 0.2515, 0.0622, 0.6327], ["B", 0.5517, 0.3447, 0.7308], ["O", 0.9362, 0.9491, 0.9031], ["B", 0.6838, 0.0055, 0.9597], ["N", 0.1711, 0.3576, 0.634], ["B", 0.174, 0.8587, 0.935], ["O", 0.319, 0.6204, 0.9629], ["B", 0.3863, 0.5624, 0.951], ["O", 0.0294, 0.7697, 0.9316], ["B", 0.4436, 0.6395, 0.8688], ["O", 0.8785, 0.1638, 0.9017], ["Hf", 0.0511, 0.1996, 0.6707], ["O", 0.3415, 0.6991, 0.634], ["B", 0.661, 0.8193, 0.8475], ["O", 0.2484, 0.9299, 0.9119], ["O", 0.2748, 0.5456, 0.7138], ["O", 0.3776, 0.5274, 0.9227], ["O", 0.7753, 0.3315, 0.8036], ["O", 0.4333, 0.4489, 0.6346], ["B", 0.2625, 0.9774, 0.6527], ["O", 0.1964, 0.6698, 0.6847], ["B", 0.1948, 0.0325, 0.7622], ["O", 0.4544, 0.9519, 0.6344], ["B", 0.282, 0.6922, 0.8039], ["B", 0.4397, 0.8412, 0.8556], ["O", 0.3109, 0.587, 0.8799], ["O", 0.2221, 0.5807, 0.8228], ["O", 0.8446, 0.1043, 0.6627], ["B", 0.1094, 0.3736, 0.7741], ["Hf", 0.9696, 0.293, 0.9321], ["O", 0.2426, 0.1289, 0.7828], ["B", 0.8364, 0.1758, 0.8749], ["O", 0.9845, 0.6586, 0.6754], ["O", 0.0886, 0.1482, 0.9293], ["O", 0.0362, 0.2435, 0.7618], ["O", 0.114, 0.4262, 0.6754], ["B", 0.6371, 0.3815, 0.66], ["O", 0.9767, 0.0423, 0.7348], ["B", 0.0869, 0.481, 0.8194], ["Hf", 0.8626, 0.5278, 0.7133], ["B", 0.9363, 0.7838, 0.948], ["O", 0.6779, 0.8792, 0.9618], ["O", 0.2194, 0.4852, 0.7629], ["O", 0.8616, 0.676, 0.6349], ["Hf", 0.5037, 0.4281, 0.8365], ["O", 0.7564, 0.7403, 0.7692], ["Hf", 0.5819, 0.75, 0.7803], ["B", 0.1134, 0.4413, 0.6459], ["O", 0.7166, 0.8919, 0.6348], ["B", 0.9967, 0.0062, 0.928], ["O", 0.9723, 0.0389, 0.6356], ["O", 0.2762, 0.1867, 0.9616], ["B", 0.3097, 0.0288, 0.8914], ["N", 0.5236, 0.7854, 0.8612], ["O", 0.9243, 0.1818, 0.8538], ["O", 0.5711, 0.0227, 0.9618], ["B", 0.6561, 0.0428, 0.7539], ["O", 0.7493, 0.5144, 0.6746], ["N", 0.3534, 0.8826, 0.8511], ["B", 0.8335, 0.0031, 0.6443], ["O", 0.9327, 0.4269, 0.9629], ["O", 0.0086, 0.8543, 0.7205], ["O", 0.4894, 0.54, 0.9639], ["B", 0.269, 0.518, 0.9048], ["B", 0.0654, 0.0038, 0.7195], ["O", 0.6779, 0.1523, 0.7718], ["O", 0.0374, 0.4917, 0.634], ["B", 0.0257, 0.7984, 0.7453], ["B", 0.9064, 0.1332, 0.8266], ["O", 0.3084, 0.014, 0.6793], ["Hf", 0.1711, 0.0946, 0.8224], ["O", 0.0284, 0.4813, 0.7156], ["N", 0.1786, 0.9077, 0.8197], ["O", 0.1404, 0.3069, 0.964], ["B", 0.8012, 0.3827, 0.9496], ["O", 0.2087, 0.0742, 0.7335], ["O", 0.7082, 0.7518, 0.9081], ["O", 0.2357, 0.0083, 0.8652], ["O", 0.6395, 0.0667, 0.7256], ["O", 0.103, 0.0761, 0.6919], ["B", 0.1628, 0.8345, 0.7937], ["B", 0.932, 0.3364, 0.7149], ["Hf", 0.6311, 0.2849, 0.8895], ["Hf", 0.3401, 0.1942, 0.6967], ["N", 0.7957, 0.3148, 0.7152], ["O", 0.4357, 0.1419, 0.8951], ["O", 0.9774, 0.4778, 0.8335], ["B", 0.998, 0.1708, 0.7376], ["B", 0.3201, 0.5524, 0.7413], ["O", 0.9399, 0.6511, 0.7475], ["Hf", 0.7406, 0.569, 0.7774], ["N", 0.8138, 0.673, 0.9595]]}, "structure_after_r2scan": {"lattice_angstrom": [[9.567, 5.524, 0.0], [-9.567, 5.524, 0.0], [0.0, 0.0, 46.99]], "sites_fractional": [["Ga", 0.0056, 0.5015, 0.596], ["Ga", 0.1694, 0.8326, 0.5998], ["Ga", 0.0054, 0.0049, 0.5979], ["Ga", 0.1688, 0.3371, 0.5937], ["Ga", 0.3383, 0.6699, 0.5954], ["Ga", 0.3298, 0.1551, 0.5976], ["Ga", 0.494, 0.4959, 0.5968], ["Ga", 0.6727, 0.8376, 0.5972], ["Ga", 0.5021, 0.9966, 0.5967], ["Ga", 0.6681, 0.3365, 0.5975], ["Ga", 0.8355, 0.6663, 0.5965], ["Ga", 0.8375, 0.1705, 0.5984], ["N", 0.1689, 0.6699, 0.5829], ["N", 0.3345, 0.9942, 0.5827], ["N", 0.1699, 0.1681, 0.5835], ["N", 0.3355, 0.5044, 0.5814], ["N", 0.5081, 0.8347, 0.5824], ["N", 0.497, 0.328, 0.5844], ["N", 0.666, 0.6645, 0.5849], ["N", 0.84, 0.0051, 0.5828], ["N", 0.669, 0.168, 0.5854], ["N", 0.8376, 0.5011, 0.5833], ["N", 0.0049, 0.8375, 0.585], ["N", 0.9984, 0.3324, 0.5825], ["Ga", 0.1671, 0.6681, 0.5419], ["Ga", 0.3329, 0.9986, 0.5419], ["Ga", 0.167, 0.1661, 0.5419], ["Ga", 0.3341, 0.5014, 0.5408], ["Ga", 0.5013, 0.8337, 0.5415], ["Ga", 0.499, 0.3319, 0.5424], ["Ga", 0.6662, 0.6666, 0.5424], ["Ga", 0.8345, 0.0013, 0.5419], ["Ga", 0.6674, 0.1665, 0.5427], ["Ga", 0.8341, 0.5002, 0.5419], ["Ga", 0.002, 0.8346, 0.5426], ["Ga", 0.9987, 0.3326, 0.5414], ["N", 0.0, 0.5, 0.5282], ["N", 0.1667, 0.8333, 0.5282], ["N", 0.0, 0.0, 0.5282], ["N", 0.1667, 0.3333, 0.5282], ["N", 0.3333, 0.6667, 0.5282], ["N", 0.3333, 0.1667, 0.5282], ["N", 0.5, 0.5, 0.5282], ["N", 0.6667, 0.8333, 0.5282], ["N", 0.5, 0.0, 0.5282], ["N", 0.6667, 0.3333, 0.5282], ["N", 0.8333, 0.6667, 0.5282], ["N", 0.8333, 0.1667, 0.5282], ["Ga", 0.0, 0.5, 0.4866], ["Ga", 0.1667, 0.8333, 0.4866], ["Ga", 0.0, 0.0, 0.4866], ["Ga", 0.1667, 0.3333, 0.4866], ["Ga", 0.3333, 0.6667, 0.4866], ["Ga", 0.3333, 0.1667, 0.4866], ["Ga", 0.5, 0.5, 0.4866], ["Ga", 0.6667, 0.8333, 0.4866], ["Ga", 0.5, 0.0, 0.4866], ["Ga", 0.6667, 0.3333, 0.4866], ["Ga", 0.8333, 0.6667, 0.4866], ["Ga", 0.8333, 0.1667, 0.4866], ["N", 0.1667, 0.6667, 0.4729], ["N", 0.3333, 1.0, 0.4729], ["N", 0.1667, 0.1667, 0.4729], ["N", 0.3333, 0.5, 0.4729], ["N", 0.5, 0.8333, 0.4729], ["N", 0.5, 0.3333, 0.4729], ["N", 0.6667, 0.6667, 0.4729], ["N", 0.8333, 1.0, 0.4729], ["N", 0.6667, 0.1667, 0.4729], ["N", 0.8333, 0.5, 0.4729], ["N", 0.0, 0.8333, 0.4729], ["N", 1.0, 0.3333, 0.4729], ["Ga", 0.1667, 0.6667, 0.4313], ["Ga", 0.3333, 1.0, 0.4313], ["Ga", 0.1667, 0.1667, 0.4313], ["Ga", 0.3333, 0.5, 0.4313], ["Ga", 0.5, 0.8333, 0.4313], ["Ga", 0.5, 0.3333, 0.4313], ["Ga", 0.6667, 0.6667, 0.4313], ["Ga", 0.8333, 1.0, 0.4313], ["Ga", 0.6667, 0.1667, 0.4313], ["Ga", 0.8333, 0.5, 0.4313], ["Ga", 0.0, 0.8333, 0.4313], ["Ga", 1.0, 0.3333, 0.4313], ["N", 0.0, 0.5, 0.4177], ["N", 0.1667, 0.8333, 0.4177], ["N", 0.0, 0.0, 0.4177], ["N", 0.1667, 0.3333, 0.4177], ["N", 0.3333, 0.6667, 0.4177], ["N", 0.3333, 0.1667, 0.4177], ["N", 0.5, 0.5, 0.4177], ["N", 0.6667, 0.8333, 0.4177], ["N", 0.5, 0.0, 0.4177], ["N", 0.6667, 0.3333, 0.4177], ["N", 0.8333, 0.6667, 0.4177], ["N", 0.8333, 0.1667, 0.4177], ["Ga", 0.0, 0.5, 0.376], ["Ga", 0.1667, 0.8333, 0.376], ["Ga", 0.0, 0.0, 0.376], ["Ga", 0.1667, 0.3333, 0.376], ["Ga", 0.3333, 0.6667, 0.376], ["Ga", 0.3333, 0.1667, 0.376], ["Ga", 0.5, 0.5, 0.376], ["Ga", 0.6667, 0.8333, 0.376], ["Ga", 0.5, 0.0, 0.376], ["Ga", 0.6667, 0.3333, 0.376], ["Ga", 0.8333, 0.6667, 0.376], ["Ga", 0.8333, 0.1667, 0.376], ["N", 0.1667, 0.6667, 0.3624], ["N", 0.3333, 1.0, 0.3624], ["N", 0.1667, 0.1667, 0.3624], ["N", 0.3333, 0.5, 0.3624], ["N", 0.5, 0.8333, 0.3624], ["N", 0.5, 0.3333, 0.3624], ["N", 0.6667, 0.6667, 0.3624], ["N", 0.8333, 1.0, 0.3624], ["N", 0.6667, 0.1667, 0.3624], ["N", 0.8333, 0.5, 0.3624], ["N", 0.0, 0.8333, 0.3624], ["N", 1.0, 0.3333, 0.3624], ["H", 0.3333, 1.0, 0.3407], ["H", 0.1667, 0.1667, 0.3407], ["H", 0.3333, 0.5, 0.3407], ["H", 0.5, 0.8333, 0.3407], ["H", 0.6667, 0.6667, 0.3407], ["H", 0.6667, 0.1667, 0.3407], ["H", 0.8333, 0.5, 0.3407], ["H", 0.0, 0.8333, 0.3407], ["H", 1.0, 0.3333, 0.3407], ["Ga", 0.9914, 0.4957, 0.0003], ["Ga", 0.1737, 0.8368, 0.998], ["Ga", 0.9941, 0.9923, 0.0006], ["Ga", 0.1629, 0.3309, 0.003], ["Ga", 0.33, 0.6629, 0.0005], ["Ga", 0.3279, 0.1691, 0.9988], ["Ga", 0.4965, 0.5026, 0.0027], ["Ga", 0.6632, 0.8321, 0.9994], ["Ga", 0.5023, 0.0019, 0.998], ["Ga", 0.6668, 0.3345, 0.001], ["Ga", 0.8249, 0.6624, 0.9987], ["Ga", 0.8333, 0.1665, 0.0014], ["N", 0.1621, 0.6643, 0.0122], ["N", 0.3379, 0.0067, 0.0124], ["N", 0.1587, 0.1598, 0.0144], ["N", 0.3282, 0.4961, 0.0155], ["N", 0.4952, 0.8317, 0.0134], ["N", 0.497, 0.3336, 0.0129], ["N", 0.664, 0.6688, 0.0145], ["N", 0.8329, 0.9977, 0.014], ["N", 0.6677, 0.1684, 0.0143], ["N", 0.8314, 0.503, 0.0146], ["N", 0.0011, 0.8299, 0.012], ["N", 0.9976, 0.333, 0.0145], ["Ga", 0.1659, 0.6665, 0.0545], ["Ga", 0.3349, 0.0014, 0.0543], ["Ga", 0.1656, 0.1651, 0.0556], ["Ga", 0.3329, 0.5, 0.0562], ["Ga", 0.4997, 0.8337, 0.0547], ["Ga", 0.4995, 0.3328, 0.0549], ["Ga", 0.6672, 0.6679, 0.0555], ["Ga", 0.8335, 0.9995, 0.0554], ["Ga", 0.6663, 0.1666, 0.0553], ["Ga", 0.8332, 0.5009, 0.0554], ["Ga", 0.0004, 0.8324, 0.0544], ["Ga", 0.9992, 0.3333, 0.0558], ["N", 0.0, 0.5, 0.0689], ["N", 0.1667, 0.8333, 0.0689], ["N", 0.0, 0.0, 0.0689], ["N", 0.1667, 0.3333, 0.0689], ["N", 0.3333, 0.6667, 0.0689], ["N", 0.3333, 0.1667, 0.0689], ["N", 0.5, 0.5, 0.0689], ["N", 0.6667, 0.8333, 0.0689], ["N", 0.5, 0.0, 0.0689], ["N", 0.6667, 0.3333, 0.0689], ["N", 0.8333, 0.6667, 0.0689], ["N", 0.8333, 0.1667, 0.0689], ["Ga", 0.0, 0.5, 0.1105], ["Ga", 0.1667, 0.8333, 0.1105], ["Ga", 0.0, 0.0, 0.1105], ["Ga", 0.1667, 0.3333, 0.1105], ["Ga", 0.3333, 0.6667, 0.1105], ["Ga", 0.3333, 0.1667, 0.1105], ["Ga", 0.5, 0.5, 0.1105], ["Ga", 0.6667, 0.8333, 0.1105], ["Ga", 0.5, 0.0, 0.1105], ["Ga", 0.6667, 0.3333, 0.1105], ["Ga", 0.8333, 0.6667, 0.1105], ["Ga", 0.8333, 0.1667, 0.1105], ["N", 0.1667, 0.6667, 0.1242], ["N", 0.3333, 1.0, 0.1242], ["N", 0.1667, 0.1667, 0.1242], ["N", 0.3333, 0.5, 0.1242], ["N", 0.5, 0.8333, 0.1242], ["N", 0.5, 0.3333, 0.1242], ["N", 0.6667, 0.6667, 0.1242], ["N", 0.8333, 1.0, 0.1242], ["N", 0.6667, 0.1667, 0.1242], ["N", 0.8333, 0.5, 0.1242], ["N", 0.0, 0.8333, 0.1242], ["N", 1.0, 0.3333, 0.1242], ["Ga", 0.1667, 0.6667, 0.1658], ["Ga", 0.3333, 1.0, 0.1658], ["Ga", 0.1667, 0.1667, 0.1658], ["Ga", 0.3333, 0.5, 0.1658], ["Ga", 0.5, 0.8333, 0.1658], ["Ga", 0.5, 0.3333, 0.1658], ["Ga", 0.6667, 0.6667, 0.1658], ["Ga", 0.8333, 1.0, 0.1658], ["Ga", 0.6667, 0.1667, 0.1658], ["Ga", 0.8333, 0.5, 0.1658], ["Ga", 0.0, 0.8333, 0.1658], ["Ga", 1.0, 0.3333, 0.1658], ["N", 0.0, 0.5, 0.1794], ["N", 0.1667, 0.8333, 0.1794], ["N", 0.0, 0.0, 0.1794], ["N", 0.1667, 0.3333, 0.1794], ["N", 0.3333, 0.6667, 0.1794], ["N", 0.3333, 0.1667, 0.1794], ["N", 0.5, 0.5, 0.1794], ["N", 0.6667, 0.8333, 0.1794], ["N", 0.5, 0.0, 0.1794], ["N", 0.6667, 0.3333, 0.1794], ["N", 0.8333, 0.6667, 0.1794], ["N", 0.8333, 0.1667, 0.1794], ["Ga", 0.0, 0.5, 0.2211], ["Ga", 0.1667, 0.8333, 0.2211], ["Ga", 0.0, 0.0, 0.2211], ["Ga", 0.1667, 0.3333, 0.2211], ["Ga", 0.3333, 0.6667, 0.2211], ["Ga", 0.3333, 0.1667, 0.2211], ["Ga", 0.5, 0.5, 0.2211], ["Ga", 0.6667, 0.8333, 0.2211], ["Ga", 0.5, 0.0, 0.2211], ["Ga", 0.6667, 0.3333, 0.2211], ["Ga", 0.8333, 0.6667, 0.2211], ["Ga", 0.8333, 0.1667, 0.2211], ["N", 0.1667, 0.6667, 0.2347], ["N", 0.3333, 1.0, 0.2347], ["N", 0.1667, 0.1667, 0.2347], ["N", 0.3333, 0.5, 0.2347], ["N", 0.5, 0.8333, 0.2347], ["N", 0.5, 0.3333, 0.2347], ["N", 0.6667, 0.6667, 0.2347], ["N", 0.8333, 1.0, 0.2347], ["N", 0.6667, 0.1667, 0.2347], ["N", 0.8333, 0.5, 0.2347], ["N", 0.0, 0.8333, 0.2347], ["N", 1.0, 0.3333, 0.2347], ["H", 0.3333, 1.0, 0.2564], ["H", 0.1667, 0.1667, 0.2564], ["H", 0.3333, 0.5, 0.2564], ["H", 0.5, 0.8333, 0.2564], ["H", 0.6667, 0.6667, 0.2564], ["H", 0.6667, 0.1667, 0.2564], ["H", 0.8333, 0.5, 0.2564], ["H", 0.0, 0.8333, 0.2564], ["H", 1.0, 0.3333, 0.2564], ["O", 0.8797, 0.6093, 0.8122], ["O", 0.4394, 0.8006, 0.7957], ["O", 0.8166, 0.1682, 0.8106], ["O", 0.6919, 0.4725, 0.7379], ["O", 0.9663, 0.2334, 0.7062], ["N", 0.1319, 0.8982, 0.767], ["B", 0.2617, 0.935, 0.8449], ["O", 0.7813, 0.8869, 0.8645], ["O", 0.8109, 0.3424, 0.9222], ["O", 0.8237, 0.1328, 0.9614], ["O", 0.639, 0.4446, 0.91], ["B", 0.9042, 0.5019, 0.8151], ["O", 0.527, 0.3093, 0.6727], ["O", 0.7269, 0.1834, 0.8723], ["O", 0.9961, 0.1068, 0.8146], ["O", 0.4638, 0.6521, 0.7494], ["O", 0.3181, 0.281, 0.8367], ["O", 0.5096, 0.5648, 0.8628], ["O", 0.6875, 0.3599, 0.9627], ["B", 0.8082, 0.8609, 0.8912], ["O", 0.6953, 0.3738, 0.6351], ["B", 0.3179, 0.3926, 0.6461], ["O", 0.6211, 0.3559, 0.8536], ["O", 0.2859, 0.3149, 0.671], ["N", 0.2103, 0.8291, 0.644], ["O", 0.1416, 0.4438, 0.9127], ["O", 0.4448, 0.3658, 0.7257], ["O", 0.2018, 0.7455, 0.7904], ["O", 0.2376, 0.8778, 0.9613], ["Hf", 0.639, 0.5888, 0.9308], ["B", 0.8658, 0.6279, 0.6587], ["O", 0.6957, 0.9706, 0.7635], ["B", 0.6625, 0.2102, 0.7209], ["O", 0.072, 0.3902, 0.7974], ["B", 0.131, 0.7228, 0.6673], ["B", 0.1731, 0.5506, 0.6978], ["O", 0.673, 0.8038, 0.8199], ["B", 0.7811, 0.2454, 0.7945], ["O", 0.5757, 0.4867, 0.7978], ["O", 0.9757, 0.9328, 0.9538], ["B", 0.1841, 0.2153, 0.9521], ["B", 0.3486, 0.8263, 0.6389], ["O", 0.5486, 0.2306, 0.7245], ["O", 0.2624, 0.0755, 0.6331], ["B", 0.5603, 0.3618, 0.7305], ["O", 0.9397, 0.9498, 0.9029], ["B", 0.6853, 0.0079, 0.9594], ["N", 0.1816, 0.3677, 0.6332], ["B", 0.1724, 0.863, 0.9361], ["O", 0.3188, 0.6206, 0.9627], ["B", 0.3882, 0.5647, 0.9508], ["O", 0.0284, 0.765, 0.9352], ["B", 0.4482, 0.6425, 0.8674], ["O", 0.8878, 0.166, 0.9023], ["Hf", 0.0684, 0.2093, 0.6679], ["O", 0.3423, 0.7025, 0.6338], ["B", 0.6632, 0.8274, 0.847], ["O", 0.2299, 0.9353, 0.9121], ["O", 0.2834, 0.5666, 0.714], ["O", 0.3852, 0.5354, 0.9222], ["O", 0.8153, 0.3839, 0.7985], ["O", 0.4441, 0.4612, 0.6346], ["B", 0.2704, 0.9871, 0.6528], ["O", 0.1989, 0.6792, 0.6839], ["B", 0.2035, 0.0489, 0.7621], ["O", 0.4597, 0.9554, 0.6344], ["B", 0.3046, 0.7218, 0.8018], ["B", 0.4403, 0.8463, 0.8558], ["O", 0.314, 0.5833, 0.8784], ["O", 0.2566, 0.5981, 0.8171], ["O", 0.8561, 0.1505, 0.6391], ["B", 0.1136, 0.3787, 0.7707], ["Hf", 0.9751, 0.2978, 0.932], ["O", 0.2463, 0.1464, 0.7823], ["B", 0.8454, 0.1786, 0.8754], ["O", 0.9882, 0.6718, 0.675], ["O", 0.0996, 0.1472, 0.9286], ["O", 0.0076, 0.2699, 0.7552], ["O", 0.1335, 0.4396, 0.6747], ["B", 0.6451, 0.3907, 0.6597], ["O", 0.9924, 0.0649, 0.7348], ["B", 0.1181, 0.5024, 0.8156], ["Hf", 0.8695, 0.5398, 0.7135], ["B", 0.9311, 0.783, 0.9487], ["O", 0.678, 0.881, 0.9616], ["O", 0.2402, 0.4663, 0.7604], ["O", 0.8624, 0.684, 0.6347], ["Hf", 0.5102, 0.4266, 0.8367], ["O", 0.7555, 0.743, 0.769], ["Hf", 0.5995, 0.7834, 0.7791], ["B", 0.1247, 0.4526, 0.6456], ["O", 0.7222, 0.8943, 0.6345], ["B", 0.002, 0.0075, 0.9275], ["O", 0.9769, 0.0315, 0.6385], ["O", 0.285, 0.1933, 0.9617], ["B", 0.3094, 0.0317, 0.8918], ["N", 0.5244, 0.789, 0.8604], ["O", 0.9353, 0.1897, 0.8542], ["O", 0.573, 0.0257, 0.9617], ["B", 0.6765, 0.0733, 0.7549], ["O", 0.7536, 0.5229, 0.6746], ["N", 0.3508, 0.8848, 0.8524], ["B", 0.8405, 0.0153, 0.6381], ["O", 0.9379, 0.4322, 0.9627], ["O", 0.0172, 0.871, 0.7207], ["O", 0.4882, 0.539, 0.9639], ["B", 0.2745, 0.5198, 0.9038], ["B", 0.0766, 0.0201, 0.7194], ["O", 0.6969, 0.1876, 0.771], ["O", 0.0444, 0.4992, 0.6342], ["B", 0.0368, 0.8137, 0.7451], ["B", 0.9167, 0.1571, 0.8259], ["O", 0.3166, 0.0214, 0.6793], ["Hf", 0.1715, 0.1067, 0.8216], ["O", 0.0298, 0.4833, 0.7132], ["N", 0.1929, 0.9288, 0.8189], ["O", 0.1401, 0.3033, 0.9637], ["B", 0.8052, 0.3839, 0.9494], ["O", 0.2203, 0.0903, 0.7331], ["O", 0.715, 0.7498, 0.9065], ["O", 0.2424, 0.0198, 0.8654], ["O", 0.6444, 0.0816, 0.7266], ["O", 0.1119, 0.0884, 0.6912], ["B", 0.175, 0.853, 0.7933], ["B", 0.9297, 0.3405, 0.7108], ["Hf", 0.6339, 0.28, 0.8899], ["Hf", 0.3514, 0.2039, 0.697], ["N", 0.7959, 0.3244, 0.7123], ["O", 0.4404, 0.1348, 0.897], ["O", 0.0172, 0.515, 0.8299], ["B", 0.9912, 0.1831, 0.7336], ["B", 0.333, 0.5643, 0.7409], ["O", 0.9538, 0.6658, 0.747], ["Hf", 0.7556, 0.58, 0.7788], ["N", 0.8038, 0.6748, 0.9594]]}, "definitions": "The barrier for holes is the channel's valence edge less the insulator's, and that for electrons is the insulator's conduction edge less the channel's. By our own rule, the glass's valence edge passes over one filled level for every 20 anions, which in oxides usually puts it 0.2 to 0.7 eV under the highest, and with nitrogen can put it further. Its conduction edge passes over up to as many empty levels that are spread over fewer than ten atoms.", "run_times": ["r²SCAN and HSE06 on the channel's crystal (4 atoms): 11 s on 16 vCPUs (Intel Xeon).", "melt, quench and vibrations of the glass with PET-MAD, 6 runs (126 atoms): 2,631 to 3,437 s each on 4 vCPUs (AMD EPYC).", "r²SCAN relaxation of the glass in the DFT code, 6 runs (126 atoms): 269 to 983 s each on 16 vCPUs (AMD EPYC, Intel Xeon).", "levels of the glass in the DFT code, once with HSE06 and twice with dielectric-dependent PBE0, 6 runs (126 atoms): 377 to 813 s each on 16 vCPUs (AMD EPYC, Intel Xeon).", "melt and quench of the insulator on the channel with PET-MAD, 10 runs (303 atoms): 735 to 3,627 s each on 16 vCPUs (AMD EPYC, Intel Xeon).", "r²SCAN relaxation of the stack in the DFT code, 10 runs (393 atoms): 541 to 1,406 s each on 16 vCPUs (AMD EPYC, Intel Xeon)."]}